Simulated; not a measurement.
{"formula": "Cu2NiSiO5", "space_group": "C2/m", "property": "relaxed structure and formation energy", "method": {"name": "r²SCAN+U (U = 2.4 eV on Ni)", "program": "dft", "known_error": "On oxides and halides with a U in our tests, it missed measured formation enthalpies by 0.03 eV per atom and volumes by 1% on average. Its competing phases and elements may have used any of our builds. Put on one zero, their energies agreed within 0.13 meV per atom in nine of ten, but about one magnetic run in fifty ended in another state."}, "notes": ["A learned potential took the relaxation's first steps, and DFT finished it. No distortion of lower symmetry was looked for, except any that an order of spins or orbitals brings, so the crystal may be unstable against one.", "The hull is built from a list of measured and predicted phases of these elements, in the same method. Most of those were relaxed by a learned potential and then loosely by DFT, which in a few left the potential's cell as it was.", "The energies of the metals with a U, and of O₂, F₂ and Cl₂, each have a shift that is fitted to measured formation enthalpies.", "A label such as Cu1 counts that element's sites, in the structure's order.", "The formation energy is relative to fcc Cu, Ni's fitted energy, diamond Si and O₂'s fitted energy.", "Our list of phases has no other structure of this formula, so none was compared.", "r²SCAN binds monovalent Cu in oxides too weakly against divalent Cu and the metal, by about 0.1 eV for each Cu atom in our test against measurement. So it makes Cu₂O unstable against CuO and Cu, though the real one is stable.", "Its gap is called direct or indirect in the zone of the magnetic cell, which is twice as large as the crystal's primitive cell and folds its bands.", "r²SCAN+U can choose the wrong magnetic order, or give one to a crystal that really has none."], "caution": "Some of these results are doubtful; see the notes after them.", "structure": {"cell": {"a": 9.343, "b": 6.249, "c": 7.91, "beta": 118.78}, "sites": [["Cu", "4e", 0.25, 0.25, 0], ["Cu", "4i", 0.1122, 0, 0.1997], ["Ni", "4h", 0, 0.2624, 0.5], ["Si", "4i", 0.2719, 0, 0.648], ["O", "4i", 0.1048, 0, 0.4335], ["O", "4i", 0.1288, 0, 0.9702], ["O", "4i", 0.4353, 0, 0.6276], ["O", "8j", 0.2433, 0.2174, 0.7447]], "relaxed_in": "r²SCAN+U (U = 2.4 eV on Ni)", "before_relaxation": {"source": "a calculated one from the Open Quantum Materials Database", "space_group": "C2/m", "cell": {"a": 9.313, "b": 6.22, "c": 7.916, "beta": 119.05}, "sites": [["Cu", "4e", 0.25, 0.25, 0], ["Cu", "4i", 0.1129, 0, 0.2], ["Ni", "4h", 0, 0.2622, 0.5], ["Si", "4i", 0.2743, 0, 0.6499], ["O", "4i", 0.105, 0, 0.4336], ["O", "4i", 0.1263, 0, 0.9673], ["O", "4i", 0.4407, 0, 0.6327], ["O", "8j", 0.2441, 0.2194, 0.7463]]}}, "values": {"formation_energy_eV_per_atom": -1.65, "energy_above_hull_meV_per_atom": 42, "band_gap_eV": 1.15, "gap_is_direct": false, "least_direct_gap_eV": 1.19, "density_g_per_cm3": 4.82, "volume_Å3_per_atom": 11.24, "magnetic_order": "antiferromagnetic", "kind_of_order_is_decided_in_this_method": true, "net_moment_μB_per_formula_unit": 0.0, "dimensions_of_bonding": 3, "is_polar": false, "nearest_neighbours_Å": {"Si–O": 1.61, "Cu–O": 1.88, "Ni–O": 2.04}, "neighbours": {"Cu1": "4 O (2 at 1.88 and 2 at 2.00 Å) [CuO₄ square, angles 86 to 94°]", "Cu2": "5 O at 1.88 to 2.14 Å [CuO₅ trigonal bipyramid]", "Ni": "6 O (2 at 2.04, 2 at 2.10 and 2 at 2.18 Å) [NiO₆ octahedron, angles 73 to 99°]", "Si": "4 O (1 at 1.61, 2 at 1.64 and 1 at 1.66 Å) [SiO₄ tetrahedron, angles 101 to 115°]", "O1": "1 Si at 1.66 Å, 1 Cu at 1.88 Å and 2 Ni at 2.10 Å", "O2": "4 Cu (2 at 1.88, 1 at 1.89 and 1 at 1.99 Å)", "O3": "1 Si at 1.61 Å and 2 Ni at 2.04 Å", "O4": "1 Si at 1.64 Å, 2 Cu at 2.00 and 2.14 Å and 1 Ni at 2.18 Å"}, "shortest_distances_of_other_pairs_Å": {"Ni–Si": 2.77, "Cu–Cu": 2.83, "Ni–Ni": 2.97, "Cu–Si": 3.12, "Cu–Ni": 3.44, "Si–Si": 3.81}, "lowest_mixture_of_other_formulas": [{"formula": "CuO", "space_group": "C2/c", "share_of_atoms": 0.444, "formation_energy_eV_per_atom": -0.845, "structure_is_from": "the Materials Project"}, {"formula": "Ni2SiO4", "space_group": "Fd-3m", "share_of_atoms": 0.389, "formation_energy_eV_per_atom": -2.048, "structure_is_from": "the Materials Project"}, {"formula": "SiO2", "space_group": "P3_221", "share_of_atoms": 0.167, "formation_energy_eV_per_atom": -3.12, "structure_is_from": "the Materials Project"}], "energy_above_that_mixture_meV_per_atom": 42}, "notes_on_the_results": {"notes": ["Through its 4 O, Cu1 shares edges with 2 Cu, and corners with 4 Cu (Cu–O–Cu 113 to 120°), 2 Ni and 2 Si. Through its 5 O, Cu2 shares edges with 3 Cu, and corners with 2 Cu (Cu–O–Cu 120°), 4 Ni and 3 Si. Through its 6 O, Ni shares edges with 2 Ni and 2 Si, and corners with 6 Cu and 2 Si. Through its 4 O, Si shares edges with 2 Ni, and corners with 5 Cu and 2 Ni.", "The relaxed crystal is itself among the listed phases, one from OQMD.", "In its magnetic order, a distortion shifts atoms by up to 0.02 Å, which is averaged out in the structure that is given.", "Occupations of the d shells' natural orbitals, out of 1 for each spin, with U = 2.4 eV on Ni: Ni, majority 1.00 × 5 and minority 1.00 × 3, 0.14, 0.13.", "The crystal has moments on Cu, which has no U, and in our tests on such compounds the gap in r²SCAN+U was typically a third of HSE06's."]}, "run_times": {"relaxation_and_ground_state": ["r²SCAN+U single point, 2 runs (18 atoms): 15 s (48 k-points, spin-polarised) and 15 s (100 k-points, light settings) on 4 vCPUs (AMD EPYC).", "r²SCAN+U single point, 30 runs (spin-polarised): from 6 s (18 atoms, 100 k-points, light settings) to 50 s (36 atoms, 96 k-points) on 16 vCPUs, summing to 8.1 min.", "r²SCAN+U relaxation, 3 runs (spin-polarised): from 17 s (18 atoms, 84 k-points, 6 steps) to 30 s (36 atoms, 24 k-points, 5 steps) on 16 vCPUs (AMD EPYC), summing to 67 s.", "r²SCAN+U single point with band energies, 3 runs (36 atoms, 96 k-points, spin-polarised): from 53 s (bands at 17 k-points) to 1.8 min (bands at 64 k-points) on 16 vCPUs (AMD EPYC), summing to 4.2 min.", "Together these used 3.6 vCPU-hours."]}}